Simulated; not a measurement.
{"formula": "FeCoP", "space_group": "Pnma", "property": "magnetic ground state among collinear orders", "method": {"name": "r²SCAN", "program": "dft", "known_error": "On metals of V to Ni other than oxides and halides in our tests, it told rightly whether a magnet has a net moment or is an antiferromagnet in 82 of 96, made strong magnets' net moments 14% too large on average, and gave moments to 13 of 22 that have no magnetic order."}, "notes": ["The moments are spins alone, and a site's is that within a sphere whose radius is about 0.4 of its atom's shortest bond.", "Moments that are too large can reverse the polarisation's sign, as they do in iron.", "In our tests r²SCAN made most magnetic metals' net moments too large, a few by over half. A weak moment can be several times too large, and even a large one may not be real."], "caution": "Some of these results are doubtful; see the notes after them.", "structure": {"cell": {"a": 5.76, "b": 3.473, "c": 6.454}, "sites": [["Fe", "4c", 0.035, 0.25, 0.1608], ["Co", "4c", 0.1389, 0.25, 0.5655], ["P", "4c", 0.2613, 0.25, 0.8775]], "relaxed_in": "r²SCAN", "starting_structure": "a calculated one from the Materials Project"}, "values": {"magnetic_order": "ferromagnetic", "kind_of_order_is_decided_in_this_method": true, "net_moment_μB_per_formula_unit": 2.15, "magnetisation_T": 0.78, "site_moments_μB": {"Fe": 2.15, "Co": 0.15, "P": -0.04}, "spin_polarisation_at_fermi_level_percent": -42, "list_of_orders": [{"order": "parallel spins", "energy_meV_per_magnetic_atom": 0}, {"order": "spins opposed in none of the Fe–Fe pairs at 2.74 Å, half at 3.10 Å and half at 6.03 Å", "energy_meV_per_magnetic_atom": 38}, {"order": "spins opposed in all of the Fe–Fe pairs at 2.74 Å, half at 3.10 Å and half at 6.03 Å", "energy_meV_per_magnetic_atom": 77}, {"order": "spins opposed in none of the Fe–Fe pairs at 2.74 Å, all at 3.10 Å and all at 6.03 Å", "energy_meV_per_magnetic_atom": 78}]}, "measured": ["The measured magnetic order is ferromagnetic, from the magnetisation (Fruchart et al., Journal of Applied Physics, 1969).", "A real order can be non-collinear, or repeat over a longer distance than any of the few arrangements that are calculated."], "ground_state": {"method": "r²SCAN", "program": "dft", "energy_above_hull_meV_per_atom": 0}, "notes_on_the_results": {"notes": ["By their coarse meshes of k-points, the list's energies can be several meV off.", "The polarisation is averaged over about 0.1 eV, and is negative since it favours the minority spin.", "This is the lowest state found from 19 collinear starts. The list's distances and energies, per Fe, are from rougher runs with fewer k-points, on the structure relaxed from parallel spins. With the two compared states relaxed and with the full k-points, the best other state lies 33 meV per Fe higher. The list leaves out further states, from +105 up."]}}